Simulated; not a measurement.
{"series": "Core levels of the products of the adsorption of SiH4 on metals with adsorbed O", "what_changes": "the metal, with its usual cover of O", "about": "These values are gathered from the members' own records, and the series may have further members that aren't given here. A pair of members is compared in the methods that have both. The methods disagree on it if two put it in opposite orders, each by more than any stated margin, and it's otherwise too close to tell if one is within that margin. Signs are counted likewise. A percentage is null where the mean size is within the margin. Agreement between methods doesn't show that they're right.", "quantities": [{"quantity": "Si 2p3/2 binding energy from the Fermi level, in eV", "methods_and_checks": ["Plane-wave PAW DFT in VASP 6.6.1, as the difference of total energies with and without a core hole, corrected on a surface for the hole's periodic images. Each functional takes the same structure, which r²SCAN+rVV10 in our DFT code relaxed, mostly from a learned potential's proposal. Each element's binding energies are tied to one measured line, so the functionals' agreement on their size shows little, and it's their changes between members that test them. The runs have a frozen core, and on our test molecules r²SCAN's 2p shifts of Al, Si, P and S were on average 6 to 7% larger than all-electron PySCF's, by up to 0.6 eV, and some metals' were off by as large a share or more. A small shift whose initial- and final-state parts nearly cancel can be off by a larger one. A member with unlike atoms of an element gives the sort that its note names. Unless the quantity names an element, that atom can be of another element from one member to the next, as the one that binds comes first. Outside metals each face has its own zero, its vacuum level, so a change of binding energy between faces includes that of their potentials, and spectra wouldn't show it as it stands. Members can differ in their site and coverage, and their own records have the known errors."], "members": [{"member": "Mo(110), with half a layer of O in threefold hollows (2×1)", "note": "2p3/2 of Si in SiH3, bonded to 3 H, and to O of the surface; its sort is unchecked against measurements", "r²SCAN": 101.36, "RPBE": 101.35, "PBEsol": 101.22}, {"member": "Ru(0001), with a quarter layer of O in hcp hollows (2×2)", "note": "2p3/2 of Si in SiH2, bonded to 2 H, and to 3 Ru of the surface; its sort is unchecked against measurements", "r²SCAN": 99.46, "RPBE": 99.52, "PBEsol": 99.58}, {"member": "Ir(111), with a quarter layer of O in fcc hollows (2×2)", "note": "2p3/2 of Si in SiH2, bonded to 2 H, and to O and Ir of the surface; its sort is unchecked against measurements", "r²SCAN": 100.03, "RPBE": 100.07, "PBEsol": 100.04}], "agreement": {"margin": 0.1, "all methods": {"on_each_member's_sign": {"agree": 3, "disagree": 0}, "on_each_pair's_order": {"agree": 3, "disagree": 0}}, "RPBE against r²SCAN": {"on_each_member's_sign": {"agree": 3, "disagree": 0}, "on_each_pair's_order": {"agree": 3, "disagree": 0}, "mean_difference": 0.03, "mean_absolute_difference_as_percent_of_the_mean_size": 0.0, "mean_absolute_difference_in_changes_between_members_as_percent_of_their_mean_size": 3.7}, "PBEsol against r²SCAN": {"on_each_member's_sign": {"agree": 3, "disagree": 0}, "on_each_pair's_order": {"agree": 3, "disagree": 0}, "mean_difference": -0.00333, "mean_absolute_difference_as_percent_of_the_mean_size": 0.1, "mean_absolute_difference_in_changes_between_members_as_percent_of_their_mean_size": 13.7}}}, {"quantity": "shift from free SiH4's Si bonded to 4 H, in eV", "methods_and_checks": ["Plane-wave PAW DFT in VASP 6.6.1, as the difference of total energies with and without a core hole, corrected on a surface for the hole's periodic images. Each functional takes the same structure, which r²SCAN+rVV10 in our DFT code relaxed, mostly from a learned potential's proposal. Each element's binding energies are tied to one measured line, so the functionals' agreement on their size shows little, and it's their changes between members that test them. The runs have a frozen core, and on our test molecules r²SCAN's 2p shifts of Al, Si, P and S were on average 6 to 7% larger than all-electron PySCF's, by up to 0.6 eV, and some metals' were off by as large a share or more. A small shift whose initial- and final-state parts nearly cancel can be off by a larger one. A member with unlike atoms of an element gives the sort that its note names. Unless the quantity names an element, that atom can be of another element from one member to the next, as the one that binds comes first. Outside metals each face has its own zero, its vacuum level, so a change of binding energy between faces includes that of their potentials, and spectra wouldn't show it as it stands. Members can differ in their site and coverage, and their own records have the known errors."], "members": [{"member": "Mo(110), with half a layer of O in threefold hollows (2×1)", "note": "2p3/2 of Si in SiH3, bonded to 3 H, and to O of the surface; counted from free SiH4's Si bonded to 4 H; its sort is unchecked against measurements", "r²SCAN": -0.65, "RPBE": -0.85, "PBEsol": -0.73}, {"member": "Ru(0001), with a quarter layer of O in hcp hollows (2×2)", "note": "2p3/2 of Si in SiH2, bonded to 2 H, and to 3 Ru of the surface; counted from free SiH4's Si bonded to 4 H; its sort is unchecked against measurements", "r²SCAN": -2.43, "RPBE": -2.56, "PBEsol": -2.22}, {"member": "Ir(111), with a quarter layer of O in fcc hollows (2×2)", "note": "2p3/2 of Si in SiH2, bonded to 2 H, and to O and Ir of the surface; counted from free SiH4's Si bonded to 4 H; its sort is unchecked against measurements", "r²SCAN": -1.36, "RPBE": -1.56, "PBEsol": -1.33}], "agreement": {"margin": 0.1, "all methods": {"on_each_member's_sign": {"agree": 3, "disagree": 0}, "on_each_pair's_order": {"agree": 3, "disagree": 0}}, "RPBE against r²SCAN": {"on_each_member's_sign": {"agree": 3, "disagree": 0}, "on_each_pair's_order": {"agree": 3, "disagree": 0}, "mean_difference": -0.177, "mean_absolute_difference_as_percent_of_the_mean_size": 11.9, "mean_absolute_difference_in_changes_between_members_as_percent_of_their_mean_size": 3.9}, "PBEsol against r²SCAN": {"on_each_member's_sign": {"agree": 3, "disagree": 0}, "on_each_pair's_order": {"agree": 3, "disagree": 0}, "mean_difference": 0.0533, "mean_absolute_difference_as_percent_of_the_mean_size": 7.2, "mean_absolute_difference_in_changes_between_members_as_percent_of_their_mean_size": 16.3}}}, {"quantity": "shift from the substrate's own line, of a surface atom that the species has changed, in eV", "methods_and_checks": ["Plane-wave PAW DFT in VASP 6.6.1, as the difference of total energies with and without a core hole, corrected on a surface for the hole's periodic images. Each functional takes the same structure, which r²SCAN+rVV10 in our DFT code relaxed, mostly from a learned potential's proposal. Each element's binding energies are tied to one measured line, so the functionals' agreement on their size shows little, and it's their changes between members that test them. The runs have a frozen core, and on our test molecules r²SCAN's 2p shifts of Al, Si, P and S were on average 6 to 7% larger than all-electron PySCF's, by up to 0.6 eV, and some metals' were off by as large a share or more. A small shift whose initial- and final-state parts nearly cancel can be off by a larger one. A member with unlike atoms of an element gives the sort that its note names. Unless the quantity names an element, that atom can be of another element from one member to the next, as the one that binds comes first. Outside metals each face has its own zero, its vacuum level, so a change of binding energy between faces includes that of their potentials, and spectra wouldn't show it as it stands. Members can differ in their site and coverage, and their own records have the known errors."], "members": [{"member": "Mo(110), with half a layer of O in threefold hollows (2×1)", "note": "3d5/2 of surface Mo bonded to H, 2 O and 10 Mo; its sort is unchecked against measurements", "r²SCAN": 0.28, "RPBE": 0.24, "PBEsol": 0.23}, {"member": "Ru(0001), with a quarter layer of O in hcp hollows (2×2)", "note": "3d5/2 of surface Ru bonded to H, O and 9 Ru, and to Si of the species; its sort is unchecked against measurements", "r²SCAN": 0.01, "RPBE": 0.0, "PBEsol": -0.02}, {"member": "Ir(111), with a quarter layer of O in fcc hollows (2×2)", "note": "4f7/2 of surface Ir bonded to H and 9 Ir, and to Si of the species; its sort is unchecked against measurements", "r²SCAN": -0.09, "RPBE": -0.1, "PBEsol": -0.14}], "agreement": {"margin": 0.1, "all methods": {"on_each_member's_sign": {"agree": 1, "disagree": 0, "too_close_to_tell": 2}, "on_each_pair's_order": {"agree": 2, "disagree": 0, "too_close_to_tell": 1}}, "RPBE against r²SCAN": {"on_each_member's_sign": {"agree": 1, "disagree": 0, "too_close_to_tell": 2}, "on_each_pair's_order": {"agree": 2, "disagree": 0, "too_close_to_tell": 1}, "mean_difference": -0.02, "mean_absolute_difference_as_percent_of_the_mean_size": 15.8, "mean_absolute_difference_in_changes_between_members_as_percent_of_their_mean_size": 8.1}, "PBEsol against r²SCAN": {"on_each_member's_sign": {"agree": 1, "disagree": 0, "too_close_to_tell": 2}, "on_each_pair's_order": {"agree": 2, "disagree": 0, "too_close_to_tell": 1}, "mean_difference": -0.0433, "mean_absolute_difference_as_percent_of_the_mean_size": 34.2, "mean_absolute_difference_in_changes_between_members_as_percent_of_their_mean_size": 5.4}}}]}